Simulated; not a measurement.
{"formula": "CePt2Zn", "space_group": "P6_3/mmc", "property": "orbital make-up of the electronic states", "method": {"name": "r²SCAN, with Löwdin's projections of the states", "program": "our DFT code", "known_error": "In our tests on 61 crystals, our DFT code and VASP agreed within 0.05 eV on a centre and 1 point on a share nine times in ten, but another choice of orbitals often changes a share by 10 to 60% of itself, and typically moves a centre by 0.1 eV, or by 0.3 for an early metal's d and 0.7 for a metal's p."}, "notes": ["Our DFT code projects the states on free atoms' orbitals, made orthogonal by Löwdin's method, and our own script averages over energy, so counts and shares are approximate.", "A shell's centre is the mean energy of the middle 80% of its filled states, over all its element's atoms, and its marks are the means around their 10% and 90% points. Its count includes its share of the bonds, so a formally empty shell has one too.", "In our tests against measurement (in arXiv:1505.05245 and arXiv:2007.11150), r²SCAN put the d states of Zn and Cd 1.6 to 3.2 eV too high.", "Energies are from the Fermi level, and states are counted down to −12 eV, or −17 for Ce 5d and Zn 3d. A shell may have gaps between its marks, so its centre is a mean and needn't be a level. Weight in a distant band can pull a mark far out, and the centre too.", "Densities of states are of both spins, and are converged to about 5%, except beside narrow peaks and in dips. Those at the Fermi level are averaged over about 0.1 eV, so beside a steep edge they take in its tail.", "The rest of the states lies in shells that aren't named, such as most elements' outer s, or in no orbital, as between the atoms. Most metals' empty p shells aren't projected on, so their neighbours' counts and shares take in part of that weight.", "The d shell of Ce is wide enough to take in part of the neighbours' states, so its weight in the filled states and at the Fermi level can be too high.", "These states are calculated without spin–orbit coupling, which would split Ce 4f and Pt 5d.", "The remaining notes are on the crystal's structure and ground state.", "r²SCAN leaves the 4f electron of trivalent Ce at the Fermi level, which can make an insulator a metal. A partly filled 4f shell has several states in r²SCAN, and a calculation can end in one that is up to 0.1 eV per atom above the lowest.", "r²SCAN can give a metal moments that are too large, or that the real one lacks, and can choose the wrong order."], "caution": "The crystal's structure or ground state is in some doubt; see the notes after the results.", "structure": {"cell": {"a": 4.396, "c": 9.333}, "sites": [["Ce", "2c", "1/3", "2/3", 0.25], ["Pt", "4f", "1/3", "2/3", 0.5782], ["Zn", "2a", 0, 0, 0]], "relaxed_in": "r²SCAN", "starting_structure": "a guess, made by putting other elements into another crystal's structure, and relaxing or resizing it with learned potentials"}, "values": {"filled_shells": {"Ce 5d": {"electrons_per_atom": 2.4, "centre_eV": -2.9, "lower_mark_eV": -5.9, "upper_mark_eV": -0.4}, "Ce 4f": {"electrons_per_atom": 1.1, "centre_eV": -0.64, "lower_mark_eV": -3.1, "upper_mark_eV": 0.0}, "Pt 5d": {"electrons_per_atom": 9.1, "centre_eV": -3.22, "lower_mark_eV": -5.0, "upper_mark_eV": -1.8}, "Zn 3d": {"electrons_per_atom": 10.0, "centre_eV": -7.31, "lower_mark_eV": -7.5, "upper_mark_eV": -6.6}}, "states_at_the_fermi_level_per_eV_per_atom": 1.19, "mean_states_per_eV_per_atom_in_ranges_from_the_fermi_level": {"−1.5 to 0 eV": 0.58, "−0.3 to 0 eV": 0.88, "0 to 0.3 eV": 0.68, "0 to 1.5 eV": 2.1}, "shares_at_the_fermi_level_percent": {"Ce 4f": 67, "Ce 5d": 13, "Pt 5d": 8, "the rest": 12}, "states_at_the_fermi_level_per_eV_per_atom_of_its_element": {"Ce 5d": 0.63, "Ce 4f": 3.18, "Pt 5d": 0.18, "Zn 3d": 0.01}}, "ground_state": {"method": "r²SCAN", "program": "our DFT code", "energy_above_hull_meV_per_atom": 17, "magnetic_order": "antiferromagnetic", "kind_of_order_is_decided_in_this_method": false}, "notes_on_the_results": {"notes": ["Within 1.5 eV of the Fermi level the density of states, per eV and atom and averaged over about 0.1 eV, is highest (6.10) at +1.35 eV. Within 1.5 eV of the Fermi level it is lowest (0.43) at −0.55 eV.", "The remaining notes are on the crystal's structure and ground state.", "Learned potentials relaxed some other structures of this formula and put them higher, and DFT didn't calculate them, so one may still be lower.", "The magnetic order is undecided, since the lowest states are too close to rank with confidence.", "A distortion to a lower symmetry shifts atoms by up to 0.01 Å, which is averaged out in the structure that is given."]}, "run_times": {"this_property": ["Our DFT code, r²SCAN single point with density of states (16 atoms, 243 k-points, 1,156-point k-mesh for the density of states, spin-polarised): 5.1 min on 16 vCPUs (Intel Xeon)."]}}